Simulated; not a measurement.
{"formula": "ScAuSi", "space_group": "Pnma", "property": "band gap", "method": {"name": "HSE06, without phonons or spin–orbit coupling, but for the values that name the coupling", "program": "dft", "known_error": "In our tests HSE06 closed several narrow gaps, of up to 0.3 eV, and an optical one of 0.75 eV. A zero can also be false where the real crystal has a lower symmetry."}, "values": {"band_gap_eV": 0.0, "band_gap_with_spin_orbit_eV": 0.0}, "structure": {"cell": {"a": 6.749, "b": 4.044, "c": 7.639}, "sites": [["Sc", "4c", 0.0222, 0.25, 0.1811], ["Au", "4c", 0.1566, 0.25, 0.5644], ["Si", "4c", 0.2549, 0.25, 0.8798]], "relaxed_in": "r²SCAN", "starting_structure": "a calculated one from the Open Quantum Materials Database"}, "ground_state": {"method": "r²SCAN", "program": "dft", "energy_above_hull_meV_per_atom": 17, "band_gap_eV": 0.0, "band_gap_with_spin_orbit_eV": 0.0, "magnetic_order": "none"}, "notes_on_the_results": {"notes": ["The valence and conduction bands overlap, by at least 0.27 eV.", "When HSE06 is made self-consistent with spin–orbit coupling, any gap is still under 0.05 eV.", "The remaining notes are on the crystal's structure and ground state.", "The crystal lies 17 meV per atom above another structure of this formula, a measured one (COD 1510292) in space group P-6m2."]}, "run_times": {"this_property": ["HSE06 single point with band energies (12 atoms, 72 k-points, bands at 9 k-points): 20 s on 16 vCPUs (AMD EPYC).", "HSE06+SOC single point with band energies (12 atoms, 72 k-points, bands at 5 k-points): 85 s on 32 vCPUs (AMD EPYC).", "Together these used 51 vCPU-minutes."]}}